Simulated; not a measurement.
{"material": "amorphous As₃₃Te₅₇S₁₀", "family": "selector and phase-change alloys", "design": {"base": "Te", "second": "S", "second_percent": 10, "third": "As", "third_percent": 33, "fourth": null, "fourth_percent": 0}, "nominal_atomic_percent": {"As": 33.0, "S": 10.0, "Te": 57.0}, "method": "One cell of this glass, which learned potentials quenched from the melt and DFT then relaxed. One cell's values scatter about the glass's. The melts were cooled under a load, which was chosen to bring six trial glasses near their measured densities. So fast a quench leaves more disorder than a real glass has, and the composition may really crystallise or unmix. VASP then calculated the cells in r²SCAN+rVV10 at one k-point, without spin. A cell counts as relaxed if no force is over 0.15 eV/Å. A learned potential proposes how the ions follow a strain or a field, and directions in which it slides are pinned. That can leave one cell's modulus a fifth too high. The moduli are Voigt's averages, an upper bound. Neighbours are counted within 0.4 Å of the sum of their covalent radii but not across four-membered rings, and their means are over the atoms. The mean bond length averages each kind of bond's median. The formation energy is from the elements' crystals and molecules, whose runs had their own cutoff and k-meshes, with no correction. The electrons' responses are plain r²SCAN's. The spectrum is of independent electrons on a finer mesh, with the empty bands raised by HSE06's shift. Tauc's line is fitted where α is 100,000 to 400,000 per cm. The index is at 1550 nm, from that spectrum alone. The index leaves out the defects' absorption, below the Tauc gap or under 0.25 eV in r²SCAN. A nearly gapless cell's index can be a fifth from the others'.", "check_against_measurements": {"summary": "Against measurements on chalcogenide films and glasses, this method's mean error, and its root-mean-square error in a change, were: density 3% low and 4% (32 cases, and 1 with no value); Young's modulus 14% low and 20% (32 cases); index 7% high and 11% (18 cases); dielectric constant κ 4% high and 24% (8 cases, and 2 with no value); Tauc gap 22% low and 29% (27 cases). Over amorphous materials of all sorts, they were 1% high and 2% for 50 bond lengths, and 1% high and 13% for 53 coordination numbers. Between like materials the Tauc gap did no better than predicting no change. There were too few cases to judge dielectric constant κ. No formation energy or thermal conductivity was compared.", "properties": {"density": {"bar": "met", "least_change_taken_as_resolved": "10%"}, "Young's modulus": {"bar": "missed, with an error in a change of 20%, against a bar of 13% and 44% for predicting no change", "least_change_taken_as_resolved": "22%"}, "refractive index": {"bar": "missed, with an error in a change of 11%, against a bar of 3.5% and 22% for predicting no change", "least_change_taken_as_resolved": "13%"}, "mean bond length": {"bar": "missed, with an error in a change of 2.7% among films, against a bar of 2% and 22% for predicting no change", "least_change_taken_as_resolved": "4%"}, "mean coordination number": {"bar": "missed, with an error in a change of 13% (15% among films), against a bar of 10% and 69% for predicting no change", "least_change_taken_as_resolved": "17%"}}, "failed": {"Tauc gap, between like materials": "an error in a change of 29%, against a bar of 9% and 24% for predicting no change"}}, "atoms_in_the_cell": {"As": 32, "S": 10, "Te": 56}, "density_g_per_cm3": 5.11, "youngs_modulus_gpa": 17.517, "mean_coordination": 2.449, "mean_bond_length_angstrom": 2.634, "formation_energy_ev_per_atom": 0.1, "bulk_modulus_gpa": 16.298, "shear_modulus_gpa": 6.631, "failures": [], "structure_from_the_learned_potential": {"cubic_cell_side_angstrom": 14.469, "positions_angstrom": {"As": [[2.028, 12.409, 7.835], [0.403, 4.787, 12.678], [3.251, 8.404, 13.166], [12.713, 7.9, 1.463], [3.292, 7.969, 4.3], [9.235, 1.65, 5.219], [3.695, 4.506, 13.431], [5.506, 8.411, 8.839], [8.849, 8.3, 9.651], [2.563, 9.983, 5.641], [3.434, 13.427, 6.05], [11.051, 12.565, 7.409], [5.046, 3.875, 6.443], [14.442, 13.747, 7.571], [3.516, 14.342, 1.533], [0.803, 1.328, 0.007], [9.666, 6.081, 8.932], [0.309, 0.473, 4.9], [8.878, 9.582, 1.547], [7.79, 2.347, 1.151], [13.799, 13.957, 0.907], [8.306, 0.489, 3.265], [12.616, 8.643, 11.864], [1.122, 9.422, 2.231], [2.755, 13.009, 14.044], [0.407, 8.18, 0.25], [8.357, 3.615, 11.662], [2.556, 12.037, 4.17], [8.405, 0.51, 14.099], [6.198, 8.672, 4.515], [11.612, 11.542, 13.91], [7.537, 9.318, 7.764]], "S": [[0.405, 12.736, 4.259], [6.628, 7.592, 10.601], [1.838, 0.146, 12.816], [1.744, 4.887, 0.044], [7.35, 7.635, 6.184], [4.598, 6.605, 13.117], [13.179, 11.906, 7.922], [0.917, 12.338, 0.771], [2.499, 0.842, 5.245], [12.477, 13.598, 13.526]], "Te": [[7.08, 6.477, 2.668], [7.631, 4.727, 8.143], [13.481, 2.545, 13.034], [3.757, 2.013, 7.813], [1.254, 4.668, 5.733], [0.083, 0.347, 9.969], [3.409, 5.898, 6.943], [2.4, 3.792, 11.22], [4.386, 10.582, 9.93], [0.442, 8.274, 7.446], [10.411, 5.212, 11.3], [4.78, 3.086, 3.854], [5.513, 12.65, 1.962], [5.826, 5.042, 10.235], [6.312, 12.528, 9.388], [7.784, 12.204, 11.745], [8.682, 1.037, 9.439], [6.088, 13.982, 4.297], [7.749, 10.656, 3.701], [11.636, 14.121, 5.301], [0.629, 9.674, 9.838], [4.755, 1.802, 0.343], [10.442, 8.918, 5.688], [5.013, 10.56, 6.267], [12.772, 3.713, 4.29], [4.367, 5.48, 2.508], [11.26, 10.83, 11.305], [10.226, 13.103, 3.026], [12.776, 10.185, 4.954], [11.312, 9.228, 8.536], [0.031, 4.071, 8.211], [12.49, 2.574, 6.952], [9.985, 1.658, 12.389], [6.153, 14.39, 12.912], [11.163, 14.172, 9.482], [7.874, 0.156, 6.901], [10.083, 7.19, 3.348], [2.73, 13.834, 9.909], [12.272, 10.67, 2.306], [6.903, 8.406, 0.234], [12.855, 6.616, 8.335], [2.417, 7.721, 10.726], [5.372, 2.173, 10.044], [5.362, 10.144, 12.822], [0.765, 7.256, 3.787], [14.281, 10.208, 13.2], [10.559, 4.859, 0.536], [11.006, 8.009, 13.945], [10.48, 2.284, 1.628], [0.463, 2.324, 2.936], [8.977, 11.955, 0.319], [7.477, 4.486, 13.991], [10.225, 5.234, 5.338], [3.731, 9.102, 1.897], [7.844, 3.918, 4.482], [13.197, 5.129, 1.443]]}}, "structure_relaxed_by_dft": {"cubic_cell_side_angstrom": 14.745, "positions_angstrom": {"As": [[2.114, 12.639, 7.982], [0.216, 5.009, 13.637], [3.068, 8.496, 13.195], [13.025, 8.029, 1.21], [3.37, 8.366, 4.251], [9.473, 1.733, 5.175], [3.741, 4.819, 13.901], [5.666, 8.31, 9.068], [9.002, 8.201, 9.809], [2.705, 10.268, 5.782], [3.518, 13.701, 6.203], [11.286, 12.882, 7.456], [4.974, 4.099, 6.474], [14.733, 13.959, 8.037], [3.784, 0.015, 1.475], [0.754, 1.293, 0.168], [9.685, 5.994, 8.876], [0.319, 0.256, 5.163], [9.312, 9.728, 1.839], [8.064, 2.517, 1.004], [13.992, 14.162, 0.987], [8.488, 0.592, 3.22], [13.266, 9.201, 11.649], [1.089, 9.658, 2.04], [2.774, 13.32, 14.401], [0.5, 8.36, 0.03], [8.58, 3.387, 11.69], [2.692, 12.292, 4.305], [8.605, 0.51, 14.363], [6.398, 9.015, 4.653], [11.903, 11.663, 14.155], [7.676, 9.241, 7.948]], "S": [[0.484, 12.816, 4.452], [6.703, 7.595, 10.883], [1.784, 0.157, 13.199], [1.85, 4.918, 0.463], [7.417, 7.72, 6.228], [4.593, 6.898, 13.572], [13.362, 12.142, 7.974], [1.005, 12.717, 1.012], [2.511, 0.761, 5.331], [12.747, 13.766, 13.824]], "Te": [[7.382, 6.457, 2.617], [7.438, 4.765, 8.398], [13.793, 2.608, 13.503], [3.788, 2.203, 7.877], [1.017, 5.009, 6.037], [0.231, 14.199, 10.661], [3.333, 6.139, 6.929], [2.268, 4.562, 11.707], [4.649, 10.681, 9.938], [0.226, 8.464, 7.721], [10.617, 4.976, 11.107], [4.536, 3.304, 3.904], [5.812, 13.13, 1.677], [5.758, 5.002, 10.649], [6.766, 12.838, 9.594], [7.858, 12.331, 12.089], [8.581, 0.729, 9.373], [6.268, 14.249, 4.152], [8.146, 10.917, 3.973], [11.91, 14.352, 5.331], [0.67, 10.047, 10.002], [4.813, 1.945, 0.062], [10.795, 8.858, 5.777], [5.233, 10.756, 6.403], [12.82, 3.601, 4.558], [4.52, 5.654, 2.524], [11.407, 11.106, 11.577], [10.448, 13.36, 3.114], [13.048, 10.308, 5.071], [11.297, 9.359, 8.669], [14.655, 4.239, 8.505], [12.853, 2.519, 7.108], [10.223, 1.553, 12.586], [6.329, 0.073, 13.111], [11.313, 14.625, 9.435], [8.099, 0.054, 6.725], [10.45, 7.278, 3.21], [2.961, 14.031, 10.077], [12.532, 10.858, 2.471], [7.254, 8.508, 0.706], [12.937, 6.85, 8.706], [1.875, 7.478, 11.009], [5.345, 2.183, 10.178], [5.022, 10.381, 12.637], [0.832, 7.649, 3.766], [0.01, 10.527, 13.387], [10.864, 5.046, 0.221], [11.388, 8.107, 13.969], [10.666, 2.554, 1.623], [0.163, 2.114, 3.216], [9.296, 12.014, 0.335], [7.923, 4.534, 14.002], [10.364, 5.549, 5.473], [3.734, 9.611, 1.928], [8.078, 4.021, 4.905], [13.453, 5.337, 1.441]]}}, "run_times": ["melt and quench on a learned NEP in LAMMPS, and an anneal on PET-MAD-S 1.6, 6 runs (98 to 102 atoms): 960 to 1,021 s each on 4 vCPUs (AMD EPYC).", "r²SCAN+rVV10 relaxation in VASP, 6 runs (98 to 102 atoms): 1,030 to 2,828 s each on 16 vCPUs (AMD EPYC, Intel Xeon).", "r²SCAN response to a field in VASP (98 atoms): 6,252 s on 16 vCPUs (AMD EPYC).", "r²SCAN+rVV10 elastic constants in VASP, 6 runs (98 to 102 atoms): 851 to 1,476 s each on 16 vCPUs (AMD EPYC, Intel Xeon).", "HSE06 levels in VASP, 4 runs (98 to 102 atoms): 198 to 253 s each on 16 vCPUs (AMD EPYC, Intel Xeon).", "r²SCAN optical spectrum in VASP, 4 runs (98 to 102 atoms): 707 to 824 s each on 16 vCPUs (AMD EPYC, Intel Xeon).", "r²SCAN response to a field in VASP, with no result, 3 runs: 128 to 12,545 s each on 16 vCPUs (AMD EPYC)."]}